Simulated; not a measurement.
{"formula": "Na6MnO4", "space_group": "P6_3mc", "property": "piezoelectric response", "method": {"name": "r²SCAN+U (U = 1.7 eV on Mn), from the Berry phases and stresses of strained cells, the Born charges and the vibrations at Γ, at 0 K, with those charges from Berry phases, and with the electronic permittivity in HSE06, in its magnetic order", "program": "dft", "known_error": "In our tests of r²SCAN on three crystals like wurtzite, d₃₃ was 2 to 20% from the measured one, and a soft crystal's coefficients, or those whose electrons' and atoms' parts largely cancel, can be much further off; none of those tests was on a magnet."}, "notes": ["Perturbation theory here doesn't take r²SCAN with spin, so the electronic permittivity, on which k² and g rest in part, is HSE06's. In our tests HSE06's electronic permittivity was 5% below the measured one in MnO, and 7 to 25% below PBEsol+U's in four oxides.", "The coefficients are the independent ones of one domain, in Voigt's notation, with x along a and y in the plane of a and b. e is for a held strain, and d for a free crystal. Both change sign in the inverted crystal.", "The remaining notes are on the crystal's structure and ground state.", "In our tests on oxides of divalent Mn or Ni, the gap in r²SCAN with a U was mostly too narrow, by up to 1.8 eV.", "r²SCAN+U can choose the wrong magnetic order, or give one to a crystal that really has none."], "caution": "The crystal's structure or ground state is in some doubt; see the notes after the results.", "structure": {"cell": {"a": 7.636, "c": 5.867}, "sites": [["Na", "6c", 0.1401, 0.8599, 0], ["Na", "6c", 0.4616, 0.5384, 0.3316], ["Mn", "2b", "1/3", "2/3", 0.7262], ["O", "2b", "1/3", "2/3", 0.0697], ["O", "6c", 0.1869, 0.8131, 0.6088]], "relaxed_in": "r²SCAN+U (U = 1.7 eV on Mn)", "starting_structure": "a calculated one from the Materials Project"}, "values": {"largest_longitudinal_e_C_per_m2": 0.32, "largest_longitudinal_d_pC_per_N": 4.0, "largest_shear_d_pC_per_N": 5.8, "size_of_hydrostatic_d_pC_per_N": 0.4, "largest_longitudinal_g_mV_m_per_N": 55.4, "largest_thickness_coupling_k2_percent": 1.3, "largest_shear_thickness_coupling_k2_percent": 1.6, "largest_clamped_film_e31f_C_per_m2": 0.26, "largest_harvesting_figure_GPa": 0.85, "e_C_per_m2": {"e15": 0.15, "e31": 0.14, "e33": -0.32}, "d_pC_per_N": {"d15": 5.6, "d31": 1.8, "d33": -4.0}, "elastic_constants_GPa": {"C11": 92.7, "C12": 51.9, "C13": 31.6, "C33": 109, "C44": 26.9}}, "ground_state": {"method": "r²SCAN+U", "program": "dft", "energy_above_hull_meV_per_atom": 14, "magnetic_order": "ferromagnetic", "kind_of_order_is_decided_in_this_method": false}, "notes_on_the_results": {"notes": ["The longitudinal e is largest in size along c, at −0.32 C/m². Of that, −0.19 comes from the electrons with the atoms held, and −0.13 from the atoms' shifts, to which the vibration at 266 cm⁻¹ (65% Na and 35% O, by kinetic energy) gives −0.24.", "A plate's most nearly longitudinal thickness vibration has a coupling k² of up to 1.3%, with the plate's normal along c. Along it, the static permittivity with the cell held is 8.0, and the stiffness against stretching is 109 GPa. A shear thickness vibration's k² is up to 1.6%, with the normal along any direction 32° from c. Its motion is along (x, y, z) = (0.90, 0.00, −0.43) if the normal lies between x and z, with an e of 0.20 C/m² in size and a stiffness at zero field of 32.3 GPa. The static permittivity along that normal is 8.4.", "In a film that its substrate holds in the plane, the transverse coefficient e₃₁,f, which is the charge on its faces for a stretch in the plane, is up to 0.26 C/m² in size, with the film's normal along any direction 62° from c. With that normal, e₃₁,f is −0.26 C/m² for a stretch along (x, y, z) = (−0.46, 0.00, 0.89) if the normal lies between x and z, against −0.01 for one across that. Of the −0.26, −0.13 comes from the electrons with the atoms held, and −0.13 from the atoms' shifts, to which the vibration at 143 cm⁻¹ (64% Na, 22% Mn and 14% O, by kinetic energy) gives −0.13. The harvesting figure e₃₁,f²/ε is up to 0.85 GPa, with the normal along any direction 62° from c, where the film's relative permittivity is 9.2.", "In size, the largest longitudinal d is 4.0 pC/N, along c. The largest voltage coefficient g of a plate with electrodes on its faces, which is d over the free crystal's permittivity, both along its normal, is 55.4 mV m/N, along c. The largest shear coefficient of any cut is 5.8 pC/N in size, with the field along any direction 30° from c, and the shear in a plane that contains the field. The hydrostatic coefficient, which is the polarisation that an equal pressure on all sides gives, is 0.4 pC/N in size. For a field along the polar axis, in whichever sense gives the larger result, the least of the three principal strain coefficients is −1.8 pC/N.", "For comparison, the crystal was relaxed again and calculated wholly in PBEsol, with a U of 3.9 eV on Mn. Its volume there is 1.3% larger. Its gap on the k-mesh is then 0.83 eV. That gives a largest longitudinal e of 0.30 C/m² and d of 3.9 pC/N. That relaxation, and any run in PBEsol with phonons or Berry phases, count in this record's times, but not in its values.", "The remaining notes are on the crystal's structure and ground state.", "The magnetic order is undecided, since the lowest states are too close to rank with confidence.", "The gap depends on the order: in r²SCAN+U and on the same k-points, another state, with opposed spins and no net moment, has a gap that is 0.14 eV wider."]}, "run_times": {"this_property": ["r²SCAN+U finite-difference Γ-point phonons with their ground state (22 atoms, 96 k-points, spin-polarised): 4.4 min on 16 vCPUs (AMD EPYC).", "r²SCAN+U single point with Berry-phase polarisation, 22 runs (22 atoms, spin-polarised): from 14 s to 53 s (both of those: 175 k-points) on 16 vCPUs, summing to 12 min.", "HSE06 single point (22 atoms, 36 k-points, spin-polarised): 41 s on 16 vCPUs (AMD EPYC).", "HSE06 DFPT permittivity and Born charges with their ground state (22 atoms, 36 k-points, further k-points of its own for the field's response, spin-polarised): 5.4 min on 32 vCPUs (AMD EPYC).", "PBEsol+U single point, 2 runs (22 atoms, spin-polarised): 16 s (36 k-points) and 28 s (175 k-points) on 4 vCPUs (AMD EPYC).", "PBEsol+U single point (22 atoms, 288 k-points, spin-polarised): 14 s on 16 vCPUs (AMD EPYC).", "PBEsol+U relaxation (22 atoms, 80 k-points, spin-polarised, 5 steps): 12 s on 16 vCPUs (AMD EPYC).", "PBEsol+U single point with band energies, 3 runs (22 atoms, 175 k-points, spin-polarised): from 11 s (bands at 14 k-points) to 19 s (bands at 64 k-points) on 16 vCPUs, summing to 43 s.", "PBEsol+U DFPT Γ-point phonons, permittivity and Born charges with their ground state (22 atoms, 96 k-points, 175-point k-mesh for the density and further k-points of its own for the field's response, spin-polarised): 3.5 min on 16 vCPUs (AMD EPYC).", "PBEsol+U single point with Berry-phase polarisation, 5 runs (22 atoms, 288 k-points, spin-polarised): 15 to 53 s each on 16 vCPUs, summing to 2.2 min.", "Together these used 9.4 vCPU-hours."]}}